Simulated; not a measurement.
{"formula": "BaHfSi3O9", "space_group": "P-6c2", "property": "point defect", "of": {"defect": "La on Ba's site"}, "method": {"name": "r²SCAN supercell at one k-point, searched from several starting structures in PBEsol, relaxed in VASP, given its energies by single points in our DFT code, corrected for its size, and set against HSE06's band edges", "program": "VASP 6.6.1 for the supercells' structures, with our DFT code for their energies, our DFT code for the band edges and the permittivity, and pydefect 0.10.1 for the correction", "known_error": "Twenty donors' levels were 0.15 eV from measured ones on average, but the seven deeper than 0.1 eV were 0.4 off and the worst 1.4; formation energies were 0.5 eV off for Schottky and Frenkel pairs, nearly all in halides, and a like calculation of neutral oxygen vacancies was 0.8 eV off. All those tests but the oxygen vacancies' had VASP's energies for the supercells, and not our DFT code's. The cells weren't relaxed again in our DFT code, which would usually change the energies only slightly."}, "notes": ["Charges from +1 to −3 were calculated, in a supercell of 84 atoms whose images lie 10.0 Å apart. There, at one mean-value k-point, away from Γ, VASP relaxed 16 defect structures with PBEsol, and then, with r²SCAN, the best at each charge that the defect held. A relaxation stops, often at its first step in the second functional, once it is predicted to gain under 4 meV more in the first or 8 meV in the second, and that gain is counted. One that runs out of steps may have up to 50 meV left. The size correction (after Kumagai and Oba) uses a static permittivity of 8.5 to 8.9 by axis.", "Where La has a partly filled d or f shell, its levels are less sure, since r²SCAN misplaces such a shell.", "The remaining notes are on the crystal's structure and ground state.", "The gap in r²SCAN is typically 20 to 30% too narrow, by our tests."], "caution": "Some of these results are doubtful; see the notes after them.", "structure": {"cell": {"a": 6.772, "c": 10.021}, "sites": [["Ba", "2a", 0, 0, 0], ["Hf", "2c", "1/3", "2/3", 0], ["Si", "6k", 0.4443, 0.0529, 0.25], ["O", "6k", 0.4202, 0.2827, 0.25], ["O", "12l", 0.0869, 0.4081, 0.1165]], "relaxed_in": "r²SCAN", "starting_structure": "a calculated one from the Materials Project"}, "values": {"host_band_gap_eV": 6.48, "stable_charges": [1, 0], "transition_levels": [{"charges": "+1/0", "above_valence_band_eV": null, "below_conduction_band_eV": null}], "formation_energy_with_fermi_level_at_valence_band_top_eV": {"+1": -3.34, "0": null, "-1": 8.55}, "formation_energy_with_fermi_level_in_mid_gap_eV": -0.1, "growth_for_these_energies": {"favours_the_defect": "most", "chemical_potentials_from_elements_at_0_K_eV": {"La": -3.33, "Ba": -3.02}, "in_equilibrium_with": ["elemental Si", "solid HfSiO₄ from the Materials Project", "solid SiO₂ from the Materials Project", "solid La₂Si₂O₇ from the Materials Project"]}, "unpaired_electrons": {"+1": 0, "0": 1}}, "ground_state": {"method": "r²SCAN", "program": "our DFT code", "energy_above_hull_meV_per_atom": 0, "magnetic_order": "none"}, "notes_on_the_results": {"notes": ["Aligned by the mean electrostatic potential, HSE06's valence-band top lies 0.81 eV below r²SCAN's, and its conduction-band bottom 0.36 eV above r²SCAN's, whose gap is 5.31 eV with the supercell's settings. These values leave out spin–orbit coupling, which hardly changes the ground state's gap. Unless it is said below, a deep level stays put while those edges move, so its depth changes by that edge's shift.", "The formation energies and levels are from single points in our DFT code with r²SCAN, at the same k-point, on the structures that VASP relaxed: the perfect cell's and the defect's at charges of +1, 0 and −1. The elements' energies are our DFT code's too, as the chemical potentials are. The structures, the spins, the orbitals that decide which states count and the relaxation that follows a capture are VASP's. So are r²SCAN's own gap and band edges above.", "It isn't known whether the defect can turn negative.", "At a charge of +1, it has 6 O at 2.57 Å, where Ba had 6 O at 2.78 Å. At a charge of 0, with one unpaired electron and 74% of the atoms' spin on one La, it has 6 O at 2.65 Å, where Ba had 6 O at 2.78 Å.", "The following capture's numbers are only for information, and aren't settled, since the energy of one of its two charges isn't. At a charge of 0 the defect can capture a hole from the valence-band top, which frees 5.24 eV. The atoms then move, by 1.4 amu^½ Å in mass-weighted distance, and give 0.75 eV to phonons, so the emission peaks at 4.49 eV. Of that relaxation, 0.42 eV is the correction for the cell's size, mostly for the ions' polarisation beyond it. The motion and its forces are only those within the cell. By the forces that set off that motion, the phonons' mean energy is 77 meV, and so the Huang–Rhys factor is 9.9. That makes the band 0.57 eV wide at half its height in the cold, and 0.60 eV at 300 K. The two states' parabolas cross 6.7 eV up, which is the classical barrier to capture without light. Any error in HSE06's gap passes into these energies.", "At a charge of 0 the electron settles on La, whose empty 4f levels r²SCAN puts too low, so that charge's energy and levels aren't settled.", "These numbers aren't settled, and are only for information. With the Fermi level at the valence-band top, the formation energy came out at 1.90 eV at a charge of 0. Counted from the valence-band top, the runs put the level (+1/0) at 5.24 eV.", "O₂ is taken as no richer than at 1000 K and 1 bar, and all else is at 0 K. With the Fermi level less than 3.34 eV above the valence-band top its energy is below zero, so it would form until it had pushed the Fermi level back.", "Only the nearest neighbours are listed, so longer bonds may be left out. HSE06 often makes so wide a gap too narrow, by a few tenths of an eV or, in the widest, by over 2 eV, so levels may lie further from one edge or both than is given, and one just inside the true gap may be missed. The edges' error also passes into the formation energies of charged states, and of those with a shallow or localised carrier.", "Since r²SCAN puts La's 4f levels too low, the charge of 0 may not be stable at all."]}, "run_times": {"this_property": ["Our DFT code, r²SCAN single point, 5 runs: from 12 s (28 atoms, 48 k-points) to 81 s (84 atoms, 1 k-point) on 4 vCPUs, summing to 3.7 min.", "Our DFT code, HSE06 single point with band energies (28 atoms, 18 k-points, bands at 1 k-point): 69 s on 16 vCPUs (AMD EPYC).", "Our DFT code, r²SCAN single point with band energies (28 atoms, 75 k-points, bands at 4 k-points): 25 s on 4 vCPUs (AMD EPYC).", "Our DFT code, r²SCAN DFPT Γ-point phonons, permittivity and Born charges with their ground state (28 atoms, 48 k-points, further k-points of its own for the field's response): 93 s on 16 vCPUs (AMD EPYC).", "pydefect, finite-size charge corrections, 19 runs: 2 to 3 s each on 4 vCPUs, summing to 46 s.", "Its runs, timed or not, include those on the perfect crystal, and any on an element, but not those behind its hull of competing phases."]}}